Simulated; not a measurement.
{"formula": "Rb2AgNp3S8", "space_group": "P1", "property": "magnetic ground state among collinear orders", "method": {"name": "r²SCAN+rVV10", "program": "dft", "known_error": "On compounds of Ce, Yb and the actinides in our tests, it told rightly whether a magnet has a net moment or is an antiferromagnet in 29 of 41, and gave moments to 30 of 43 that have no magnetic order."}, "notes": ["The moments are spins alone, and a site's is that within a sphere whose radius is about 0.4 of its atom's shortest bond.", "A label such as Np1 counts that element's sites, in the structure's order.", "A partly filled 5f shell has several states in r²SCAN, and a calculation can end in one that is up to 0.1 eV per atom above the lowest, with another gap and another ranking of the magnetic orders. An order of the 5f electrons can distort a crystal far more here than it really does: in our tests it strained a cubic one by 3.5%.", "The moments on neptunium are the spins alone, without the orbital moment, which opposes the spin and is usually as large or larger. The real moments on neptunium, and their order, may be quite different, or they may vanish.", "r²SCAN puts the filled 5f levels of neptunium too high and the empty ones too low, so the real gap may be much wider than r²SCAN's."], "caution": "Some of these results are doubtful; see the notes after them.", "values": {"magnetic_order": "ferromagnetic", "kind_of_order_is_decided_in_this_method": false, "net_moment_μB_per_formula_unit": 8.0, "magnetisation_T": 0.22, "site_moments_μB": {"Ag": -0.06, "Np1": 2.55, "Np3": 2.91, "Np2": 2.93, "S3": -0.08, "S6": -0.09, "S1": -0.11, "S5": -0.12, "S2": -0.15, "S8": -0.11, "S4": -0.14, "S7": -0.16}}, "structure": {"cell": {"a": 7.861, "b": 7.936, "c": 8.073, "alpha": 103.75, "beta": 90.95, "gamma": 119.02}, "sites": [["Rb", "1a", 0, 0, 0], ["Rb", "1a", 0.3342, 0.676, 0.0106], ["Ag", "1a", 0.8656, 0.765, 0.486], ["Np", "1a", 0.4199, 0.3341, 0.5107], ["Np", "1a", 0.4215, 0.8402, 0.5198], ["Np", "1a", 0.916, 0.3343, 0.5088], ["S", "1a", 0.1125, 0.7229, 0.6893], ["S", "1a", 0.1375, 0.2549, 0.6945], ["S", "1a", 0.2217, 0.4442, 0.3233], ["S", "1a", 0.2314, 0.9548, 0.3346], ["S", "1a", 0.5992, 0.712, 0.7018], ["S", "1a", 0.6196, 0.2326, 0.7007], ["S", "1a", 0.685, 0.3915, 0.3092], ["S", "1a", 0.7195, 0.9429, 0.3342]], "relaxed_in": "r²SCAN+rVV10", "starting_structure": "a calculated one from the Alexandria database"}, "ground_state": {"method": "r²SCAN+rVV10", "program": "dft", "energy_above_hull_meV_per_atom": 113}, "notes_on_the_results": {"notes": ["By their coarse meshes of k-points, the list's energies can be several meV off.", "The runs in the list of orders had another structure, spin state or filling of the orbitals than the ground state, so their energies don't measure the coupling of its spins.", "The crystal's relaxation began in space group R3m with 14 atoms in the primitive cell, and didn't keep that symmetry.", "The magnetic order is undecided, since an order that lay near or below parallel spins in rougher runs has no final run on this structure. The values are for the lowest that has one.", "This is the lowest state found from 13 collinear starts. The list's distances and energies, per Np, are from rougher runs with fewer k-points, on one structure from earlier in the search, far from the final one. With the two compared states relaxed and with the full k-points, the best other state (spins opposed in 2/3 of the pairs at 3.96 Å, 2/3 at 3.98 Å and 2/3 at 8.42 Å) lies 34 meV per Np higher. The list leaves out further states, from +0.2 up.", "Parallel spins gain 146 meV per Np by a distortion that changes the crystal's symmetry, to which an opposed order led. Much of that gain may come from another filling of the f orbitals, and not from the atoms' moves.", "Another order, which lay 6.0 meV per Np below parallel spins in the rougher runs, has no final run on this state's structure. So their lead may be smaller.", "Its bands and formation energy have no values with spin–orbit coupling, since the further runs for that didn't find the crystal's gap again, even without the coupling.", "The sizes of their spin moments in μB with the coupling, and in brackets without it, are: Np 2.34 to 2.76 (2.63 to 2.94), S 0.10 (0.13), net 7.62 (8.00) per formula unit."]}}